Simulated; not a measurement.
{"formula": "Hf3Fe4Ge2Si2", "space_group": "Immm", "property": "electric field gradients and quadrupole couplings", "method": {"name": "r²SCAN", "program": "dft", "known_error": "In our tests on 74 crystals, none a known magnet or with a U, 83 quadrupole couplings lay typically 10% from the measured ones, but small ones can be far off, and in four salts with nearly degenerate d orbitals Fe's Mössbauer splittings were mostly 1.6 to 3 times too large."}, "notes": ["The gradients are for atoms at rest. Vzz is the tensor's principal value of largest size. A coupling is the size of eQVzz/h, for the isotope's tabulated quadrupole moment Q (Stone, IAEA, INDC(NDS)-0833, 2021). A site's number counts its element's sites in the structure's order.", "Spin–orbit coupling is left out, which can move the gradients at and beside Hf. In our tests it moved some heavy elements' by next to nothing, and Bi's in Bi₂Se₃ by over half.", "The gradients are those of the magnetic state, whose order, uneven filling of the orbitals or slight distortion can give a site a gradient or an asymmetry that the structure's symmetry forbids. Where it makes a site's atoms differ, the largest is given. An NQR line leaves out the hyperfine field of that order, which would split it.", "The remaining notes are on the crystal's structure and ground state.", "r²SCAN puts the magnetic metals Cr, Fe and Co too low in energy beside many of their compounds, so one that has been made can seem unstable, most of all where that element is among its competing phases.", "r²SCAN can give a metal moments that are too large, or that the real one lacks, and can choose the wrong order."], "caution": "Some of these results are doubtful; see the notes after them.", "structure": {"cell": {"a": 3.859, "b": 6.55, "c": 12.853}, "sites": [["Hf", "2a", 0, 0, 0], ["Hf", "4j", 0.5, 0, 0.3727], ["Fe", "8l", 0, 0.3125, 0.322], ["Ge", "4h", 0, 0.1996, 0.5], ["Si", "4i", 0, 0, 0.2208]], "relaxed_in": "r²SCAN", "starting_structure": "a calculated one from the Open Quantum Materials Database"}, "values": {"sites": {"Hf1": {"Vzz_1e21_V_per_m2": -7.21, "asymmetry": 0.83, "isotope": "177Hf", "quadrupole_coupling_size_MHz": 587, "highest_NQR_line_MHz": 116}, "Hf2": {"Vzz_1e21_V_per_m2": -10.6, "asymmetry": 0.2, "isotope": "177Hf", "quadrupole_coupling_size_MHz": 865, "highest_NQR_line_MHz": 185}, "Fe": {"Vzz_1e21_V_per_m2": -4.54, "asymmetry": 0.31}, "Ge": {"Vzz_1e21_V_per_m2": 7.94, "asymmetry": 0.5, "Vzz_axis": "along b (towards a neighbouring Ge)", "isotope": "73Ge", "quadrupole_coupling_size_MHz": 37.6, "highest_NQR_line_MHz": 6.14}, "Si": {"Vzz_1e21_V_per_m2": -2.57, "asymmetry": 0.13}}}, "ground_state": {"method": "r²SCAN", "program": "dft", "energy_above_hull_meV_per_atom": 24, "magnetic_order": "antiferromagnetic"}, "notes_on_the_results": {"notes": ["By Löwdin's projections, Ge's p orbital along the axis of Vzz holds 0.97 electrons, and the two across it 1.13 each on average. These counts move charge from anions to cations, so they compare only between sites with like neighbours, and to about 0.03 electron. In our tests an imbalance of under 0.2 electron followed the gradient poorly.", "At Hf1, Hf2, Fe and Si, a coarser mesh of k-points may change the gradient by up to a quarter, or by 0.04 × 10²¹ V/m² where it is small.", "Where the asymmetry is near 1, Vzz's sign and axis say little.", "The remaining notes are on the crystal's structure and ground state.", "In its magnetic order, a distortion shifts atoms by up to 0.03 Å, which is averaged out in the structure that is given."]}, "run_times": {"this_property": ["r²SCAN single point with electric field gradients, 2 runs (22 atoms, spin-polarised): 89 s (288 k-points) and 3.3 min (9×9×9 k-mesh) on 16 vCPUs (AMD EPYC).", "r²SCAN single point (22 atoms, 288 k-points, spin-polarised): 1.9 min on 16 vCPUs (AMD EPYC).", "Together these used 1.8 vCPU-hours."]}}